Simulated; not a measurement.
{"formula": "MoBr2Cl3", "space_group": "P-1", "property": "refractive index and optical absorption", "method": {"name": "r²SCAN+U+rVV10 by independent particles, moved to HSE06's gap, without excitons, local fields, phonons or spin–orbit coupling", "program": "dft", "known_error": "We have no test on magnets, and in our tests on 54 other crystals with direct gaps over 1.2 eV, it missed the refractive index measured below the gap by 3% on average."}, "notes": ["The onsets share the error of HSE06's gap. In our one test on a magnet of a 4d or 5d metal HSE06's gap was about 2 eV wider than the measured one, and in 44 magnetic insulators of 3d metals it missed by 0.7 eV on average.", "Coordinates of k are in the reciprocal axes of the conventional cell.", "The remaining notes are on the crystal's structure and ground state.", "r²SCAN+U+rVV10 can choose the wrong magnetic order, or give one to a crystal that really has none."], "caution": "Some of these results are doubtful; see the notes after them.", "values": {"refractive_index_at_long_wavelengths": 2.68, "electronic_permittivity": 7.18, "refractive_index_at_589_nm": 2.48, "refractive_index_at_589_nm_by_polarisation": {"at 16° from c": 1.84, "at 37° from a": 2.32, "at 10° from b": 3.12}, "birefringence_at_long_wavelengths": 0.298, "birefringence_at_589_nm": 1.278, "abbe_number": null, "onset_of_direct_absorption_at_1_per_μm_eV": 1.14, "onset_above_band_gap_eV": 0.07, "onset_of_direct_absorption_at_10_per_μm_eV": 1.27, "direct_absorption_at_589_nm_per_μm": 16, "efficiency_of_an_ideal_solar_cell_0.5_μm_thick_by_direct_absorption_percent": 30.5}, "structure": {"cell": {"a": 6.068, "b": 6.674, "c": 9.26, "alpha": 107.41, "beta": 91.1, "gamma": 114.83}, "sites": [["Mo", "2i", 0.0982, 0.2045, 0.2081], ["Br", "2i", 0.0794, 0.8123, 0.56], ["Br", "2i", 0.4525, 0.5762, 0.3359], ["Cl", "2i", 0.129, 0.6345, 0.8653], ["Cl", "2i", 0.2536, 0.1863, 0.9565], ["Cl", "2i", 0.2887, -0.017, 0.2336]], "relaxed_in": "r²SCAN+U+rVV10 (U = 2.7 eV on Mo)", "starting_structure": "a calculated one from the Open Quantum Materials Database"}, "ground_state": {"method": "r²SCAN+U+rVV10", "program": "dft", "energy_above_hull_meV_per_atom": 141, "magnetic_order": "ferromagnetic", "kind_of_order_is_decided_in_this_method": false}, "notes_on_the_results": {"notes": ["Every transition is moved up by 0.58 eV, which makes the least direct gap 1.12 eV, as in HSE06. The band gap in HSE06 is 1.06 eV, and without phonons nothing is absorbed between the two.", "The transition across r²SCAN+U+rVV10's least direct gap, at a point near k = (0.19, 0.2, 0.12), is weak: its Kane energy 2|p|²/m is 0.05 eV, as a mean over polarisations. The first transition at that point whose mean Kane energy is 1 eV or more lies 3.01 eV higher.", "Some polarisation reaches 1 per μm at 1.12 eV, and at 1.25 eV all of them do, a spread of 0.12 eV. The first polarisation lies at 43° from c and the last at 50° from a, 86° apart.", "Up to 8 eV, the mean ε₂, smoothed by 0.1 eV, has peaks of 5.5 at 1.4 eV, 5.2 at 3.8 eV, 3.9 at 5.5 eV and 4.0 at 7.0 eV.", "Light of 589 nm lies above the direct gap, so the index there is the real part of a complex one, which we haven't tested and which can change fast with the wavelength. The mean index doesn't rise from 656 nm to 486, where it is 2.41 and 2.36, so it has no Abbe number.", "Sunlight (AM1.5G) offers 45.1 mA/cm² above the band gap of 1.06 eV, of which a film 500 nm thick on a mirror, with no reflection at its front, absorbs 43.0 by direct transitions. With only the radiative loss of a perfect absorber with that gap, a film's efficiency would be 30.5%. That is as uncertain as the absorption near the edge.", "The shift exceeds the gap that it corrects, so the strength of the absorption near the edge is uncertain. Where that absorption is strong, the index is uncertain too, even at long wavelengths. In a magnet one shift for all transitions is crude, and those within an ion's own shell, which colour many such crystals, are missing.", "The remaining notes are on the crystal's structure and ground state.", "The magnetic order is undecided, since the lowest states are too close to rank with confidence.", "The gap depends on the order: in r²SCAN+U+rVV10 and on the same k-points, another state, with opposed spins and no net moment, has a gap that is 0.21 eV wider.", "A U works against bonds between atoms of Mo or W, and favours moments in their place. In this crystal, atoms of Mo or W have moments, and their polyhedra share edges or faces. Not all such neighbours really bond. But if these do, their moments, their couplings and the gap may be false, and a form with shorter bonds may be more stable.", "The gap in r²SCAN+U+rVV10 may be too narrow, but a U on Mo or W can also open a gap in a crystal that is really a metal."]}, "run_times": {"this_property": ["HSE06 single point with band energies (12 atoms, 24 k-points, bands at 8 k-points, spin-polarised): 50 s on 16 vCPUs (AMD EPYC).", "r²SCAN+U+rVV10 single point with independent-particle optics (12 atoms, 144 k-points, 72-point k-mesh for the optics, 118 bands, k·p interpolation between the k-points, spin-polarised): 86 s on 16 vCPUs (Intel Xeon).", "r²SCAN+U+rVV10 single point with independent-particle optics (12 atoms, 144 k-points, 1 k-point for the optics, 29 empty bands, spin-polarised): 8.8 min on 4 vCPUs (AMD EPYC 7R43).", "Together these used 72 vCPU-minutes."]}}